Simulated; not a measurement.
{"formula": "Pb2Bi2Te5", "space_group": "P-3m1", "property": "surface energy and work function", "of": {"face": "(0 0 0 1)", "termination": "Te, with Pb at 1.59 Å beneath it as cut"}, "method": {"name": "r²SCAN+rVV10 on a slab", "program": "dft", "known_error": "In our r²SCAN tests, work functions were 0.2 eV too low on average and up to 0.7 (37 faces of 16 crystals), and five elements' mean surface energies within 21% of measurement; compounds' are untested."}, "notes": ["The surface stress is rough: in our test on one face of a metal, it went from 0.8 to 1.9 N/m with the mesh and the thickness.", "Layers, chains or molecules can stay where the learned potential left them, with forces under the limit, so the outer atoms' moves are unsure.", "The cut breaks no bond between nearest neighbours.", "The slab is bare and stoichiometric. A learned potential (PET-OMat) chose its cut and starting positions, from which r²SCAN+rVV10 relaxed it. A reconstruction may have been missed, and no other thickness was tried.", "The values leave out spin–orbit coupling."], "caution": "The crystal's structure or ground state is in some doubt; see the notes after the results.", "structure": {"cell": {"a": 4.455, "c": 18.454}, "sites": [["Pb", "2c", 0, 0, 0.3368], ["Bi", "2d", "1/3", "2/3", 0.1081], ["Te", "1a", 0, 0, 0], ["Te", "2d", "1/3", "2/3", 0.4227], ["Te", "2d", "1/3", "2/3", 0.8005]], "relaxed_in": "r²SCAN+rVV10", "starting_structure": "a calculated one from the Materials Project", "slab": {"atoms": 9, "thickness_A": 18.5, "surface_cell": {"a": 4.45, "b": 4.45, "gamma": 120.0}}}, "values": {"surface_energy_J_per_m2": 0.17, "cleavage_energy_meV_per_A2": 20.6, "work_function_eV": 5.65, "tensile_surface_stress_averaged_over_directions_N_per_m": 0.4, "outer_atoms_move_out_from_slab_middle_A": {"Te": 0.02}}, "ground_state": {"method": "r²SCAN+rVV10", "program": "dft", "energy_above_hull_meV_per_atom": 68, "magnetic_order": "none"}, "notes_on_the_results": {"notes": ["Another cut of this face gives 0.24 J/m², as the mean of its two sides.", "The remaining notes are on the crystal's structure and ground state.", "Another structure of this formula, one from Alexandria in space group P-3m1 too but with its atoms arranged differently, lies 60 meV per atom below the crystal.", "The ground state's bands, in r²SCAN+rVV10, touch or overlap only slightly, and that functional can close a real gap.", "Spin–orbit coupling takes the ground state's density of states at the Fermi level from 0.07 to 0.04 per eV per atom."]}, "run_times": {"this_property": ["The learned potential PET-OMat, first guess at the structure, which DFT may not use (9 atoms): 8 s on 4 vCPUs (AMD EPYC).", "The learned potential PET-OMat, screening and relaxations of candidate slabs, 3 runs (at most 128 atoms): from 73 s (1 face) to 6.3 min (14 faces) on 16 vCPUs (AMD EPYC), summing to 8.8 min.", "r²SCAN+rVV10 relaxation in a fixed cell, 7 runs (cell with vacuum): from 8 s (9 atoms, 81 k-points, 4 steps) to 3.7 min (54 atoms, 9 k-points, 14 steps) on 16 vCPUs (AMD EPYC), summing to 9.6 min.", "r²SCAN+rVV10 single point, 2 runs (9 atoms, 169 k-points, cell with vacuum): 15 to 23 s each on 4 vCPUs (AMD EPYC).", "r²SCAN+rVV10 single point, 10 runs: from 12 s (9 atoms, 676 k-points) to 2.2 min (54 atoms, 26 k-points, cell with vacuum) on 16 vCPUs (AMD EPYC), summing to 11 min.", "r²SCAN+rVV10 single point with band energies (9 atoms, 169 k-points, bands at 16 k-points, cell with vacuum): 12 s on 16 vCPUs (AMD EPYC).", "Together these used 7.9 vCPU-hours.", "These runs were for 7 cuts of its faces together."]}}